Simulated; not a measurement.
{"formula": "AgZn3GaS5", "space_group": "P1", "property": "point defect", "of": {"defect": "Pm on Ag's site", "site": ["Ag", "1a", 0, 0, 0]}, "method": {"name": "HSE06 supercell at one k-point, with the atoms held where r²SCAN left them after a search in PBEsol, and corrected for its size, with the 4f electrons of Pm held in the core, as many as Pm³⁺ has", "program": "VASP 6.6.1, with our DFT code for the band gap and the permittivities, and pydefect 0.10.1 for the correction", "known_error": "This sort of defect wasn't checked systematically, but donors' levels deeper than 0.1 eV were 0.3 eV from measured ones on average, and anion vacancies' 0.5 eV; any level at which the 4f shell of Pm gains or loses an electron is missing, and so is any charge that needs one."}, "notes": ["Charges from +2 to 0 were calculated, in a supercell of 80 atoms whose images lie 12.0 Å apart. There, at one mean-value k-point, away from Γ, VASP relaxed eleven defect structures with PBEsol, and then, with r²SCAN, the best at each charge that the defect held. A relaxation stops, often at its first step in the second functional, once it is predicted to gain under 4 meV more in the first or 8 meV in the second, and that gain is counted. One that runs out of steps may have up to 50 meV left. The size correction (after Kumagai and Oba) uses a static permittivity of 8.5 to 8.9 by axis. Of two sites it is on the one that is lowest at a charge of +2, by 0.24 eV in PBEsol. Its other charges were started only there, and on another site its levels may differ.", "Only the nearest neighbours are listed, so longer bonds may be left out.", "The remaining notes are on the crystal's structure and ground state.", "r²SCAN puts Cu's and Ag's filled d levels too high, so such a compound's gap is typically 0.6 to 1.1 eV too narrow, and can close."], "caution": "Some of these results are doubtful; see the notes after them.", "values": {"host_band_gap_eV": 2.85, "stable_charges": [2, 0], "further_charges_may_be_stable": true, "transition_levels": [{"charges": "+2/0", "above_valence_band_eV": 2.37, "below_conduction_band_eV": 0.49}]}, "structure": {"cell": {"a": 6.339, "b": 6.667, "c": 10.193, "alpha": 70.97, "beta": 90, "gamma": 89.96}, "sites": [["Ag", "1a", 0, 0, 0], ["Ag", "1a", 0.4981, 0.1329, 0.4015], ["Zn", "1a", 0.0056, 0.7866, 0.407], ["Zn", "1a", 0.0064, 0.4077, 0.1982], ["Zn", "1a", 0.497, 0.3434, 0.9973], ["Zn", "1a", 0.5087, 0.9243, 0.8072], ["Zn", "1a", 0.512, 0.5241, 0.6027], ["Zn", "1a", 1.0029, 0.596, 0.8029], ["Ga", "1a", 0.0052, 0.1915, 0.6002], ["Ga", "1a", 0.5057, 0.7268, 0.2027], ["S", "1a", 0.1007, 0.1283, 0.4016], ["S", "1a", 0.1356, 0.5154, 0.6051], ["S", "1a", 0.1349, 0.3567, 1.0011], ["S", "1a", 0.1393, 0.9303, 0.784], ["S", "1a", 0.1457, 0.7206, 0.2161], ["S", "1a", 0.6025, 0.9985, 0.0085], ["S", "1a", 0.6338, 0.6, 0.7976], ["S", "1a", 0.6369, 0.7737, 0.4], ["S", "1a", 0.6377, 0.4181, 0.1877], ["S", "1a", 0.6456, 0.1926, 0.6179]], "relaxed_in": "r²SCAN", "starting_structure": "a calculated one from the Materials Project"}, "ground_state": {"method": "r²SCAN", "program": "our DFT code", "energy_above_hull_meV_per_atom": 13, "magnetic_order": "none"}, "notes_on_the_results": {"notes": ["VASP then ran HSE06 on four of the defect's structures and on the perfect cell, with the atoms held. Those are the states that were stable in r²SCAN or might become so, and the hybrid hasn't tested any other charge. The valence-band top is the perfect cell's highest level, moved by r²SCAN's step from its k-point to the true top, and the gap of 2.9 eV is HSE06's by our DFT code.", "As the Fermi level rises through the gap, the defect's charge goes from +2 to 0. (+2/0) lies 2.37 eV above the valence-band top and 0.49 eV below the conduction-band bottom. It takes more than one electron at once, but there the charge +1 lies 0.06 eV higher, so near that a negative U isn't shown. No negative state was found to be stable in the gap.", "Counting from the valence-band top, the study from r²SCAN's energies, in the same gap, has (+2/+1) at 2.23 eV; (+1/0) at 2.32 eV. That study's energy at a charge of +1 isn't plain r²SCAN's, whose self-interaction tends to spread a carrier. The trapped electron's energy is taken from its orbital, as calculated in the same structure without that carrier.", "At a charge of +2, it has 5 S at 2.66 to 3.08 Å, where Ag had 4 S at 2.52 to 2.55 Å, and lies 0.4 Å off the site. At a charge of 0, it has 5 S at 2.63 to 2.86 Å, where Ag had 4 S at 2.52 to 2.55 Å, and lies 0.4 Å off the site, and one Ga atom has moved 1.4 Å away from the defect's site.", "With self-interaction taken out, the study in r²SCAN traps an electron 0.62 eV from the conduction-band bottom, at a charge of +1. Methods can differ by half an eV or more on such a carrier, even on one structure.", "The 4f electrons of Pm are held in the core, so any band edge, level or trapping that they would bring is left out. No run was made at a negative charge, since the search stops where PBEsol shows no level of the defect's own for more electrons, so such a state isn't ruled out.", "HSE06 often makes so wide a gap too narrow, by a few tenths of an eV or, in the widest, by over 2 eV, so levels may lie further from one edge or both than is given, and one just inside the true gap may be missed."]}, "run_times": {"this_property": ["Our DFT code, r²SCAN single point (20 atoms, 24 k-points): 15 s on 4 vCPUs (AMD EPYC 9R45).", "Our DFT code, HSE06 single point (20 atoms, 24 k-points): 3.4 min on 16 vCPUs (AMD EPYC).", "Our DFT code, r²SCAN single point with band energies (20 atoms, 75 k-points, bands at 4 k-points): 51 s on 4 vCPUs (AMD EPYC 9R45).", "Our DFT code, r²SCAN DFPT Γ-point phonons, permittivity and Born charges with their ground state (20 atoms, 36 k-points, further k-points of its own for the field's response): 3.8 min on 16 vCPUs (AMD EPYC).", "pydefect, finite-size charge corrections, 20 runs: 2 to 6 s each on 4 vCPUs, summing to 56 s.", "Its runs, timed or not, include those on the perfect crystal, and the semilocal search for the defect's structures."]}}